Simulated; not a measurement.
{"formula": "EuAl4", "space_group": "I4/mmm", "property": "Mössbauer parameters", "of": {"nucleus": "151Eu"}, "method": {"name": "r²SCAN", "program": "dft", "known_error": "In our tests its isomer shifts missed 26 measured ones by 1.3 mm/s on average, of a range of 14."}, "notes": ["The parameters are for atoms at rest. Velocities are for the γ ray of 21.54 keV. The coupling is eQVzz, for the ground level's tabulated quadrupole moment Q of +903 mb (Stone, IAEA, INDC(NDS)-0833, 2021).", "The isomer shift is against EuF₃, from the density at the nucleus by a straight line that is fitted to the measured shifts of 26 sites. It spreads the shifts of Eu(II) about half as widely again as they are measured. For Eu(III) it has held only in oxides and a fluoride. Beside Cl and Br, r²SCAN left that ion partly divalent, and its shift 4 mm/s too low. We haven't compared this nucleus's calculated couplings with measured ones.", "Spin–orbit coupling is left out, which can move the gradients at and beside Eu. In our tests it moved some heavy elements' by next to nothing, and Bi's in Bi₂Se₃ by over half.", "The gradients are those of the magnetic state, whose order, uneven filling of the orbitals or slight distortion can give a site a gradient or an asymmetry that the structure's symmetry forbids.", "In a metal, Eu that is really trivalent or of intermediate valence can come out too nearly divalent, with a shift that is several mm/s too low.", "The remaining notes are on the crystal's structure and ground state.", "r²SCAN puts Eu's filled 4f levels too high, which narrows the gap of a compound of divalent Eu or closes it, and its volume can be 5% too small.", "r²SCAN can choose the wrong magnetic order in a metal."], "caution": "The crystal's structure or ground state is in some doubt; see the notes after the results.", "structure": {"cell": {"a": 4.339, "c": 11.163}, "sites": [["Eu", "2a", 0, 0, 0], ["Al", "4d", 0, 0.5, 0.25], ["Al", "4e", 0, 0, 0.3859]], "relaxed_in": "r²SCAN", "starting_structure": "a calculated one from the Materials Project"}, "values": {"sites": {"Eu": {"isomer_shift_mm_per_s": -9.7, "quadrupole_coupling_mm_per_s": 4.74, "Vzz_1e21_V_per_m2": 3.77, "asymmetry": 0, "Vzz_axis": "along c"}}}, "ground_state": {"method": "r²SCAN", "program": "dft", "energy_above_hull_meV_per_atom": 0, "magnetic_order": "ferromagnetic", "kind_of_order_is_decided_in_this_method": false}, "notes_on_the_results": {"notes": ["No hyperfine field is given, since in our tests at Eu and Gd its contact part was 3 to 8 times the whole measured field.", "The remaining notes are on the crystal's structure and ground state.", "The magnetic order is undecided, since the lowest states are too close to rank with confidence."]}, "run_times": {"this_property": ["r²SCAN single point with electric field gradients, 2 runs (5 atoms, spin-polarised): 15 s (1,944 k-points) and 28 s (4,000 k-points) on 16 vCPUs (AMD EPYC)."]}}